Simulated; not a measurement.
{"formula": "MgCrRh2", "space_group": "Fm-3m", "property": "relaxed structure and formation energy", "method": {"name": "r²SCAN", "program": "dft", "known_error": "On magnetic metals in our tests, it missed measured formation enthalpies by 0.08 eV per atom and volumes by 2% on average. Its competing phases and elements may have used any of our builds. Put on one zero, their energies agreed within 0.13 meV per atom in nine of ten, but about one magnetic run in fifty ended in another state."}, "notes": ["A learned potential took the relaxation's first steps, and DFT finished it. No distortion of lower symmetry was looked for, except any that an order of spins or orbitals brings, so the crystal may be unstable against one.", "The hull is built from a list of measured and predicted phases of these elements, in the same method. Most of those were relaxed by a learned potential and then loosely by DFT, which in a few left the potential's cell as it was.", "In our tests the cohesive energies of 22 transition metals missed by 0.4 eV per atom on average, and a compound carries its elements' errors in proportion.", "The states at the Fermi level are averaged over about 0.1 eV.", "The formation energy is relative to hcp Mg, antiferromagnetic bcc Cr and fcc Rh.", "Our list of phases has no other structure of this formula, so none was compared.", "r²SCAN puts the magnetic metals Cr, Fe and Co too low in energy beside many of their compounds, so one that has been made can seem unstable, most of all where that element is among its competing phases. In our tests, the formation energies of CoSb, Co₂P, Zr₂Co, HfCo₂, FeGe, FeSi and Cr₃Si lay about 0.1 to 0.2 eV per atom above measured ones, but those of Pt's alloys with Cr or Fe (CrPt₃, FePt, FePt₃ and Fe₃Pt) lay about as far below.", "r²SCAN can give a metal moments that are too large, or that the real one lacks, and can choose the wrong order."], "caution": "Some of these results are doubtful; see the notes after them.", "structure": {"cell": {"a": 6.081}, "sites": [["Mg", "4a", 0, 0, 0], ["Cr", "4b", 0.5, 0.5, 0.5], ["Rh", "8c", 0.25, 0.25, 0.25]], "relaxed_in": "r²SCAN", "before_relaxation": {"source": "a calculated one from the Alexandria database", "space_group": "Fm-3m", "cell": {"a": 6.114}, "sites": [["Mg", "4a", 0, 0, 0], ["Cr", "4b", 0.5, 0.5, 0.5], ["Rh", "8c", 0.25, 0.25, 0.25]]}}, "values": {"formation_energy_eV_per_atom": -0.306, "energy_above_hull_meV_per_atom": 22, "cohesive_energy_eV_per_atom": 4.33, "band_gap_eV": 0.0, "states_at_fermi_level_per_eV_per_atom": 0.61, "unenhanced_sommerfeld_coefficient_mJ_per_K2_per_mol_of_atoms": 1.44, "density_g_per_cm3": 8.33, "volume_Å3_per_atom": 14.05, "magnetic_order": "antiferromagnetic", "kind_of_order_is_decided_in_this_method": true, "net_moment_μB_per_formula_unit": 0.0, "dimensions_of_bonding": 3, "is_polar": false, "nearest_neighbours_Å": {"Cr–Rh": 2.63, "Mg–Rh": 2.63}, "neighbours": {"Mg": "8 Rh at 2.63 Å and 6 Cr at 3.04 Å", "Cr": "8 Rh at 2.63 Å and 6 Mg at 3.04 Å", "Rh": "4 Cr at 2.63 Å, 4 Mg at 2.63 Å and 6 Rh at 3.04 Å"}, "lowest_mixture_of_other_formulas": [{"formula": "Mg3CrRh4", "space_group": "P4/mmm", "share_of_atoms": 0.667, "formation_energy_eV_per_atom": -0.418, "structure_is_from": "our own calculations"}, {"formula": "CrRh", "space_group": "P4/mmm", "share_of_atoms": 0.333, "formation_energy_eV_per_atom": -0.15, "structure_is_by_analogy": true}], "energy_above_that_mixture_meV_per_atom": 22}, "notes_on_the_results": {"notes": ["The relaxed crystal is itself among the listed phases, one built by analogy with a form of MgMnRh₂.", "In its magnetic order, a distortion strains the crystal by up to 0.2%, which is averaged out in the structure that is given."]}, "run_times": {"relaxation_and_ground_state": ["The learned potential PET-OMat, first guess at the structure, which DFT may not use (4 atoms): 7 s on 4 vCPUs (Intel Xeon).", "r²SCAN single point, 7 runs: from 6 s (4 atoms, 9×9×9 k-mesh, light settings) to 21 s (8 atoms, 512 k-points, spin-polarised, light settings) on 4 vCPUs (Intel Xeon), summing to 91 s.", "r²SCAN single point, 4 runs (spin-polarised): from 10 s (16 atoms, 256 k-points, light settings) to 43 s (16 atoms, 1,024 k-points) on 16 vCPUs (Intel Xeon), summing to 92 s.", "r²SCAN relaxation (4 atoms, 9×9×9 k-mesh, spin-polarised, 5 steps): 13 s on 4 vCPUs (Intel Xeon).", "r²SCAN relaxation, 3 runs (spin-polarised): from 11 s (4 atoms, 16×16×16 k-mesh, 5 steps) to 51 s (16 atoms, 1,024 k-points, 4 steps) on 16 vCPUs (Intel Xeon), summing to 87 s.", "r²SCAN single point with band energies (16 atoms, 1,024 k-points, bands at 112 k-points, spin-polarised): 23 s on 16 vCPUs (AMD EPYC).", "Together these used 61 vCPU-minutes."]}}